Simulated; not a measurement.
{"property": "binding energies and charge levels of a defect pair", "host": "cubic BN", "formula": "BN", "space_group": "F-43m", "defect": "C on a site of B next to an interstitial H", "symbol": "C_B–H_i", "method": "The defects' values and the gaps are calculated by DFT, and not measured. The main ones are the hybrid HSE06's, with PBE0's and r²SCAN's beside them where those were obtained. The program is the DFT code, a plane-wave PAW code, at 420 eV, with one mean-value k-point in each supercell. In every functional the cell is held at r²SCAN's lattice, and the host's sites and the distances between them are r²SCAN's. At each charge r²SCAN relaxed many starts in the small cell (sites, bonds made or broken, spins and random moves), and the best of those in the main cell. HSE06 then relaxed the best few at the charges that might be stable, with further starts where a carrier might settle on one atom. PBE0, whose gap is wider, relaxed HSE06's lowest states again. Charged cells have Kumagai and Oba's correction (Phys. Rev. B 89, 195205), by our own code, with the static permittivity. Band edges are the perfect crystal's in the same functional, a hybrid's from a coarse mesh plus r²SCAN's change to a fine one, and they aren't shifted to the measured gap. As a check of the size, r²SCAN's lowest structures were relaxed again in the large cell. There is no spin–orbit coupling, dispersion term or vibrational energy. Each run's spin is collinear and fixed. Open shells with no net spin were tried only on dangling bonds in a covalent crystal, or where some moments had turned over by themselves. Holes on separate anions were mostly tried only with parallel spins, so their net spin is undecided.", "known_error": "Against 60 measured levels of pairs, most of them in Si and none a deep one in an oxide, this method's HSE06 missed by 0.09 eV on average and by at most 0.42, so close levels or spins may be in the wrong order, and 14 of the 60 came out metastable or at or beyond a band's edge. Against 18 measured binding energies HSE06 missed by 0.21 eV on average and by at most 0.74, nearly always binding too strongly. Other functionals' values weren't checked against measurements. Levels in wide-gap oxides and nitrides are probably less sure, since they move with the share of exact exchange. The large cell moved about 95% of r²SCAN's levels and bindings by 0.09 eV or less, though it tends to move a layered host's further. Searching 61 defects again, with three times the random moves, found a lower state in HSE06 for 5 of them, by 0.2 to 0.5 eV, and at 7 of 183 stable charges.", "definitions": "The two parts are nearest neighbours of their kinds of site, and an interstitial lies beside its partner or on an atom beside it. A binding energy is the separate parts' energy less the pair's, so it's positive where they attract. At a fixed charge the parts share it in the cheapest way that their counted states allow, which may leave a hole (h⁺) or an electron (e⁻) to the crystal. At a given Fermi level each has its own stable charge, and electrons come and go at that level. A neutral defect is the lowest of its neutral state and its charged ones with their carriers given to the crystal, at the band's edge or self-trapped. Each charge has the lowest sites, shape and spin that were found for it, so a level may join states on unlike sites. Levels are thermodynamic. Stable charges, structures and unlabelled values are HSE06's. A level at or just beyond an edge is of a localised state, and may lie inside the real gap, above all where HSE06's is too narrow. Another functional's values are for the same charges, from its own valence band, and may lie outside its own gap. They're left out where no such state was obtained in it, or its lowest isn't counted. A state isn't counted if a carrier has over 30% of its weight spread on the far half of the atoms, so shallow, hydrogen-like levels are missing, and such a donor or acceptor shows as charged across the gap. Nor is one in which the host breaks down at an extreme charge, by joining its anions with more holes than the parts bring or by further atoms leaving their sites, though most that have a milder charge's shape do count, as do most pairs with v_O at +2. Such states weren't searched in full. A state's energy is its cell's less the perfect cell's, with its electrons exchanged at the valence band's top and no reservoir for its atoms. Its nearest atoms are in Å from its middle. An atom's moment is the spin in its share of the cell, which can be a neighbour's dangling bond's. A small v is a vacancy.", "notes_with_values_in_HSE06_unless_they_name_another_method": [], "band_gap_eV": {"HSE06": 5.79, "PBE0": 6.56, "r2SCAN": 5.0}, "binding_energies": {"at_fixed_charge": [{"reaction": "C_B(+1) + H_i(+1) → C_B–H_i(+2)", "binding_eV": {"HSE06": -0.66, "PBE0": -0.66, "r2SCAN": -0.66, "r2SCAN_in_the_large_cell": -0.66}}, {"reaction": "C_B(+1) + H_i(0) → C_B–H_i(+1)", "binding_eV": {"HSE06": 1.74, "PBE0": 1.75, "r2SCAN": 1.76, "r2SCAN_in_the_large_cell": 1.76}}, {"reaction": "C_B(+1) + H_i(-1) → C_B–H_i(0)", "binding_eV": {"HSE06": 3.11, "PBE0": 3.12, "r2SCAN": 3.09, "r2SCAN_in_the_large_cell": 3.11}}, {"reaction": "C_B(-1) + H_i(-1) → C_B–H_i(-2)", "binding_eV": {"HSE06": 2.18, "PBE0": 2.19, "r2SCAN": 2.2, "r2SCAN_in_the_large_cell": 2.28}}], "by_fermi_level_in_HSE06": [{"fermi_level": "the valence band's top", "reaction": "C_B(+1) + H_i(+1) → C_B–H_i(+2)", "binding_eV": {"HSE06": -0.66}}, {"fermi_level": "mid-gap", "reaction": "C_B(+1) + H_i(+1) + 2 e⁻ → C_B–H_i(0)", "binding_eV": {"HSE06": 1.01}}, {"fermi_level": "the conduction band's bottom", "reaction": "C_B(-1) + H_i(-1) → C_B–H_i(-2)", "binding_eV": {"HSE06": 2.18}}], "between_neutral_defects_in_HSE06": {"binding_eV": {"HSE06": 4.42}, "with_their_carriers_in_the_crystal": []}}, "stable_charges_in_HSE06": [2, 1, 0, -2], "charge_transition_levels": [{"transition": "(+2/+1)", "above_valence_band_eV": {"HSE06": 1.53, "PBE0": 1.91, "r2SCAN": 0.83, "r2SCAN_in_the_large_cell": 0.82}, "below_conduction_band_in_HSE06_eV": 4.27}, {"transition": "(+1/0)", "above_valence_band_eV": {"HSE06": 2.6, "PBE0": 2.98, "r2SCAN": 2.09, "r2SCAN_in_the_large_cell": 2.09}, "below_conduction_band_in_HSE06_eV": 3.2}, {"transition": "(0/-2)", "above_valence_band_eV": {"HSE06": 5.61, "PBE0": 5.99, "r2SCAN": 4.97, "r2SCAN_in_the_large_cell": 4.94}, "below_conduction_band_in_HSE06_eV": 0.18}], "levels_of_metastable_charges_between": [{"transition": "(-1/-2)", "above_valence_band_eV": {"HSE06": 4.71, "r2SCAN": 4.18}, "below_conduction_band_in_HSE06_eV": 1.08}], "parts_alone": {"C_B": {"stable_charges_in_HSE06": [1, -1], "charge_transition_levels": [{"transition": "(+1/-1)", "above_valence_band_eV": {"HSE06": 5.15, "PBE0": 5.53, "r2SCAN": 4.53, "r2SCAN_in_the_large_cell": 4.52}, "below_conduction_band_in_HSE06_eV": 0.65}], "levels_of_metastable_charges_between": [{"transition": "(+1/0)", "above_valence_band_eV": {"HSE06": 5.28, "PBE0": 5.66, "r2SCAN": 4.53, "r2SCAN_in_the_large_cell": 4.54}, "below_conduction_band_in_HSE06_eV": 0.52}, {"transition": "(0/-1)", "above_valence_band_eV": {"HSE06": 5.02, "PBE0": 5.39, "r2SCAN": 4.52, "r2SCAN_in_the_large_cell": 4.51}, "below_conduction_band_in_HSE06_eV": 0.77}]}, "H_i": {"stable_charges_in_HSE06": [1, 0, -1], "charge_transition_levels": [{"transition": "(+1/0)", "above_valence_band_eV": {"HSE06": 3.92, "PBE0": 4.31, "r2SCAN": 3.25, "r2SCAN_in_the_large_cell": 3.24}, "below_conduction_band_in_HSE06_eV": 1.87}, {"transition": "(0/-1)", "above_valence_band_eV": {"HSE06": 3.96, "PBE0": 4.35, "r2SCAN": 3.43, "r2SCAN_in_the_large_cell": 3.45}, "below_conduction_band_in_HSE06_eV": 1.83}]}}, "states": [{"method": "HSE06", "charge": 2, "stable_for_fermi_levels_eV": [0.0, 1.53], "net_spin_μB": 0, "structure": "One H lies between the sites, with 1 N at 1.00 Å. One C lies on a 4-fold site of B, with 4 N at 1.47 to 1.50 Å and 1 H at 1.89 Å. Those two atoms are 1.89 Å apart. Of the host's other atoms, these have drawn apart: B–N from 1.56 to 2.29 Å.", "energy_eV": {"HSE06": -107.198}, "of_which_Kumagai_Oba_correction_eV": 1.047, "nearest_atoms": ["H -0.51 -0.78 0.17", "C 0.51 0.78 -0.17", "N -0.28 -0.04 0.79", "B -1.68 -1.35 -0.45", "N 1.35 1.62 0.69", "N 1.31 -0.14 -1.04", "N -0.42 1.58 -1.04", "N -0.51 -2.01 -1.10", "B 0.53 -1.08 1.70"], "next_state_found": {"method": "HSE06", "higher_by_eV": {"HSE06": 0.75}, "net_spin_μB": 0, "structure": "One H lies between the sites, with 1 N at 0.98 Å. One C lies 0.48 Å from a 4-fold site of B, with 1 H at 1.36 Å and 3 N at 1.39 Å. Those two atoms are 1.36 Å apart."}}, {"method": "HSE06", "charge": 1, "stable_for_fermi_levels_eV": [1.53, 2.6], "net_spin_μB": 1, "structure": "One C lies 0.42 Å from a 4-fold site of B, with 1 H at 1.27 Å and 3 N at 1.44 Å. One H lies between the sites, with 1 N at 1.04 Å and 1 C at 1.27 Å. Those two atoms are 1.27 Å apart. Its largest moments, in μB, are 0.45 on C, 0.20 on N and 0.12 on H.", "energy_eV": {"HSE06": -105.672}, "of_which_Kumagai_Oba_correction_eV": 0.277, "nearest_atoms": ["C -0.36 0.37 0.37", "H 0.36 -0.37 -0.37", "N 0.97 -0.96 -0.96", "N 0.70 1.06 1.06", "N -1.05 1.06 -0.70", "N -1.05 -0.70 1.06", "B -0.09 -1.74 -1.74", "B 1.75 0.09 -1.74", "B 1.75 -1.74 0.09"], "next_state_found": {"method": "HSE06", "higher_by_eV": {"HSE06": 1.61}, "net_spin_μB": 1, "structure": "One H lies between the sites, with 1 N at 1.10 Å and 1 B at 1.25 Å. One C lies on a 4-fold site of B, with 4 N at 1.44 to 1.51 Å. Those two atoms are 2.00 Å apart. Of the host's other atoms, these have drawn apart: B–N from 1.56 to 2.35 Å. Its largest moments, in μB, are 0.34 on B, 0.22 on N and 0.21 on H."}}, {"method": "HSE06", "charge": 0, "stable_for_fermi_levels_eV": [2.6, 5.61], "net_spin_μB": 0, "structure": "One C lies 0.38 Å from a 4-fold site of B, with 1 H at 1.07 Å and 3 N at 1.47 Å. One H lies between the sites, with 1 C at 1.07 Å and 1 N at 1.28 Å. Those two atoms are 1.07 Å apart.", "energy_eV": {"HSE06": -103.074}, "of_which_Kumagai_Oba_correction_eV": 0, "nearest_atoms": ["C -0.31 -0.31 -0.31", "H 0.31 0.31 0.31", "N 1.05 1.05 1.05", "N -1.05 0.72 -1.05", "N -1.05 -1.05 0.73", "N 0.73 -1.05 -1.05", "B -0.02 1.76 1.76", "B 1.76 1.76 -0.02", "B 1.76 -0.02 1.76"]}, {"method": "HSE06", "charge": -1, "stable_for_fermi_levels_eV": null, "net_spin_μB": 1, "structure": "One C lies 0.50 Å from a 4-fold site of B, with 1 H at 1.03 Å and 2 N at 1.44 Å. One H lies between the sites, with 1 C at 1.03 Å and 1 N at 1.42 Å. Those two atoms are 1.03 Å apart. Its largest moments, in μB, are 0.47 on C and 0.26 on N.", "energy_eV": {"HSE06": -96.561}, "of_which_Kumagai_Oba_correction_eV": 0.242}, {"method": "HSE06", "charge": -2, "stable_for_fermi_levels_eV": [5.61, 5.79], "net_spin_μB": 0, "structure": "One H lies between the sites, with 1 C at 1.03 Å and 1 N at 1.54 Å. One C lies 0.66 Å from a 4-fold site of B, with 1 H at 1.03 Å, 2 N at 1.46 Å and 1 B at 1.59 Å. Those two atoms are 1.03 Å apart. Of the host's other atoms, these have drawn apart: N–B from 1.56 to 2.40 Å.", "energy_eV": {"HSE06": -91.847}, "of_which_Kumagai_Oba_correction_eV": 0.999, "nearest_atoms": ["H 0.17 -0.17 -0.46", "C -0.17 0.17 0.46", "N 1.01 0.83 1.00", "N -0.83 -1.02 1.00", "N 1.14 -1.15 -1.15", "B -1.27 1.27 0.13", "N -1.03 1.02 -1.30", "B 0.12 1.76 1.83", "B -1.77 -0.13 1.83"]}], "search": {"charges_tried": [-4, -3, -2, -1, 0, 1, 2, 3, 4], "r2SCAN_relaxations_in_the_small_cell": 509, "r2SCAN_relaxations_in_the_main_cell": 46, "HSE06_relaxations": 11}, "host_crystal": {"lattice": "relaxed in r²SCAN", "primitive_cell_Å": ["1.8048 -1.8048 0.0000", "-1.8048 0.0000 -1.8048", "1.8048 1.8048 0.0000"], "atoms_Å": ["B 0.0000 0.0000 0.0000", "N 0.9024 -0.9024 -0.9024"], "static_permittivity_in_r2SCAN_xx_yy_zz": [6.9, 6.9, 6.9], "supercells": {"small": {"atoms": 96, "nearest_image_Å": 8.8}, "main": {"atoms": 216, "nearest_image_Å": 10.8, "matrix": [[-3, 0, 3], [-3, 0, -3], [-3, -6, -3]], "k_point": [0.23, -0.23, -0.25]}, "large": {"atoms": 512, "nearest_image_Å": 14.4}}}, "run_times": ["search of many r²SCAN relaxations, four at a time, in the small cell, 13 runs (96 to 97 atoms): 187 to 977 s each on 16 vCPUs (AMD EPYC, Intel Xeon).", "r²SCAN relaxation, in the main cell, 47 runs: 24 to 159 s each on 8 vCPUs (AMD EPYC, Intel Xeon).", "HSE06 band edges, in the primitive cell (2 atoms): 5 s on 32 vCPUs (AMD EPYC).", "r²SCAN band edges, in the primitive cell, 2 runs (2 atoms): 6 to 28 s each on 32 vCPUs (AMD EPYC).", "HSE06 relaxation, in the main cell, 12 runs: 4 to 14 s each on one H100.", "r²SCAN relaxation, in the large cell, 5 runs: 4 to 8 s each on one H100.", "PBE0 relaxation, in the main cell, 5 runs: 4 to 6 s each on one H100.", "PBE0 band edges, in the primitive cell (2 atoms): 5 s on 32 vCPUs (AMD EPYC)."]}